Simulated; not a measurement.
{"formula": "MgUI6", "space_group": "C2/c", "property": "orbital make-up of the electronic states", "method": {"name": "r²SCAN+rVV10, with Löwdin's projections of the states", "program": "our DFT code", "known_error": "In our tests on 61 crystals, our DFT code and VASP agreed within 0.05 eV on a centre and 1 point on a share nine times in ten, but another choice of orbitals often changes a share by 10 to 60% of itself, and typically moves a centre by 0.1 eV, or by 0.3 for an early metal's d and 0.7 for a metal's p."}, "notes": ["Our DFT code projects the states on free atoms' orbitals, made orthogonal by Löwdin's method, and our own script averages over energy, so counts and shares are approximate.", "A shell's centre is the mean energy of the middle 80% of its filled states, over all its element's atoms, and its marks are the means around their 10% and 90% points. Its count includes its share of the bonds, so a formally empty shell has one too.", "Energies are from the valence-band top, and states are counted down to −12 eV, or −17 for U 6d and I 5p. A shell may have gaps between its marks, so its centre is a mean and needn't be a level. Weight in a distant band can pull a mark far out, and the centre too.", "In reality the 5f states of U are much changed by spin–orbit coupling and by correlation, which are left out, so their figures are only a rough guide.", "The shares of the highest filled and the lowest empty state are means over any states that are degenerate with them. Those within 0.3 eV can differ, since a flatter band nearby can outweigh that state.", "The rest of the states lies in shells that aren't named, such as most elements' outer s, or in no orbital, as between the atoms. Most metals' empty p shells aren't projected on, so their neighbours' counts and shares take in part of that weight.", "The d shell of U is wide enough to take in part of the neighbours' states, so its weight in the filled states can be too high.", "These states are calculated without spin–orbit coupling, which would split I 5p.", "The remaining notes are on the crystal's structure and ground state.", "A partly filled 5f shell has several states in r²SCAN, and a calculation can end in one that is up to 0.1 eV per atom above the lowest, with another gap and another ranking of the magnetic orders.", "The ground state's moments on uranium are the spins alone, without the orbital moments that spin–orbit coupling brings. The real moments on uranium, and their order, may be quite different, or they may vanish.", "r²SCAN puts the filled 5f levels of uranium too high and the empty ones too low, so the real gap may be much wider than r²SCAN's, as it was by 1.5 to 2 eV in our tests of three dioxides.", "With spin–orbit coupling a gap in r²SCAN+rVV10 is usually too narrow, so it needn't be nearer the real one than the gap without.", "r²SCAN+rVV10 can choose the wrong magnetic order, or give one to a crystal that really has none."], "caution": "The crystal's structure or ground state is in some doubt; see the notes after the results.", "structure": {"cell": {"a": 7.332, "b": 12.69, "c": 14.18, "beta": 99.94}, "sites": [["Mg", "4e", 0, 0.0834, 0.25], ["U", "4e", 0, 0.4164, 0.25], ["I", "8f", 0.1148, 0.2456, 0.1244], ["I", "8f", 0.1225, 0.0776, 0.6263], ["I", "8f", 0.1353, 0.4186, 0.626]], "relaxed_in": "r²SCAN+rVV10", "starting_structure": "a guess, made by putting other elements into another crystal's structure, and relaxing or resizing it with learned potentials"}, "values": {"filled_shells": {"U 6d": {"electrons_per_atom": 2.4, "centre_eV": null, "lower_mark_eV": null, "upper_mark_eV": -1.5}, "U 5f": {"electrons_per_atom": 2.9, "centre_eV": -0.61, "lower_mark_eV": -1.8, "upper_mark_eV": -0.1}, "I 5p": {"electrons_per_atom": 5.3, "centre_eV": -1.98, "lower_mark_eV": -3.3, "upper_mark_eV": -0.9}}, "shares_within_0.3_eV_of_the_valence_band_top_percent": {"U 5f": 82, "I 5p": 17, "the rest": 1}, "shares_within_0.3_eV_of_the_conduction_band_bottom_percent": {"U 5f": 81, "I 5p": 17, "the rest": 2}, "shares_of_the_highest_filled_state_percent": {"U 5f": 76, "I 5p": 23, "the rest": 1}, "shares_of_the_lowest_empty_state_percent": {"U 5f": 87, "I 5p": 11, "the rest": 2}, "other_spins_edge_below_the_valence_band_top_eV": 0.63, "other_spins_edge_above_the_conduction_band_bottom_eV": 0.97, "top_and_bottom_have_opposite_spins": false}, "ground_state": {"method": "r²SCAN+rVV10", "program": "our DFT code", "energy_above_hull_meV_per_atom": 0, "magnetic_order": "ferromagnetic", "kind_of_order_is_decided_in_this_method": false}, "notes_on_the_results": {"notes": ["Part of U 6d lies far down, among the s bands, which pull its lower mark down to −12.2 eV, and can pull its centre too, which comes out at −3.75 eV, so neither is given as a value.", "The remaining notes are on the crystal's structure and ground state.", "The magnetic order is undecided, since the lowest states are too close to rank with confidence. The spins lie 7.3 Å or more apart and hardly couple, so they would be paramagnetic at all but the lowest temperatures."]}, "run_times": {"this_property": ["Our DFT code, r²SCAN+rVV10 single point with density of states (16 atoms, 75 k-points, 324-point k-mesh for the density of states, spin-polarised): 5.2 min on 16 vCPUs (Intel Xeon)."]}}